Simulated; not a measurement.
{"formula": "NbFePt4", "space_group": "C2/m", "property": "magnetocrystalline anisotropy and orbital moments", "method": {"name": "r²SCAN with spin–orbit coupling, in the projected form, by second variation, summed by tetrahedra", "program": "dft", "known_error": "On 20 ferromagnetic metals in our tests, given their measured structures and orders, it had the measured easy direction for 16 and the anisotropy constant within a factor of two for 10, but another order can reverse its sign. r²SCAN has no unique form for spins that can tilt. On 60 random magnets with small cells, in the DFT code but with smearing, older PAW data and coarser k-meshes, the spin–orbit part in its multicollinear form, which we trust less, differed from the projected form's by a median of 21%, and had the other sign for 6. In the projected form, second variation came within 10% of self-consistent runs for 56 of the 58 of those that had both."}, "notes": ["These values belong to the calculated collinear order, which may well not be the real one, and another order would have others.", "The anisotropy field is 2K/M, the magnetic hardness is √(K/μ₀M²), and the bound on the energy product is for a coercivity as large as that field.", "With so heavy an element, second variation can be a third off a self-consistent result.", "The anisotropy is for 0 K, and includes the dipolar energy. We haven't tested the orbital moments against measurements.", "An element's sites are numbered as they come in the structure.", "The remaining notes are on the crystal's structure and ground state.", "r²SCAN puts the magnetic metals Cr, Fe and Co too low in energy beside many of their compounds, so one that has been made can seem unstable, most of all where that element is among its competing phases.", "r²SCAN can give a metal moments that are too large, or that the real one lacks, and can choose the wrong order."], "caution": "The crystal's structure or ground state is in some doubt; see the notes after the results.", "values": {"anisotropy_constant_MJ_per_m3": 2.71, "anisotropy_energy_meV_per_magnetic_atom": 1.5, "easy_axis": "[−0.13 0 1]", "hard_axis": "b", "direction_is_clear_of_the_k_point_error": true, "anisotropy_field_T": 17, "magnetic_hardness_parameter": 4.48, "bound_on_the_energy_product_kJ_per_m3": 34, "spin_magnetisation_T": 0.41, "orbital_moments_μB": {"spins along [−0.13 0 1]": {"Nb": -0.018, "Fe": 0.061, "Pt1": 0.014, "Pt2": 0.01}, "spins along [1 0 0.44]": {"Nb": -0.019, "Fe": 0.052, "Pt1": 0.023, "Pt2": 0.008}}}, "structure": {"cell": {"a": 4.769, "b": 8.467, "c": 4.769, "beta": 109.04}, "sites": [["Nb", "2a", 0, 0, 0], ["Fe", "2d", 0, 0.5, 0.5], ["Pt", "4g", 0, 0.3375, 0], ["Pt", "4h", 0, 0.1627, 0.5]], "relaxed_in": "r²SCAN", "starting_structure": "a calculated one from the Alexandria database"}, "ground_state": {"method": "r²SCAN", "program": "dft", "energy_above_hull_meV_per_atom": 81, "magnetic_order": "ferromagnetic", "kind_of_order_is_decided_in_this_method": false}, "notes_on_the_results": {"notes": ["Spin–orbit coupling is added to the collinear state by second variation. In r²SCAN the spin moments within atomic spheres are Nb −0.21, Fe 3.25, Pt1 0.10, Pt2 0.08 μB.", "The easiest direction is [−0.13 0 1]. Spins along [1 0 0.44] cost 1.54 meV per magnetic atom more, and along b, the hardest, 1.99. The barrier between the first two is K = 2.71 MJ/m³, to within about 0.07 from the k-points and how they are summed.", "In meV per magnetic atom, the energy along [1 0 0.44] less that along [−0.13 0 1] is made of +1.45 from spin–orbit coupling in second variation with smearing, +0.08 from removing the smearing and +0.01 from the dipolar fields between the atoms (without a sample's shape). Half the change in each element's spin–orbit energy is Nb −0.07, Fe +0.47, Pt +0.80. That splits what two elements cause together equally between them, and would add up to the first part if second order were exact.", "Orbital moments are means over a site's atoms, projected on orthogonalised (Löwdin) atomic orbitals, in second variation, and positive where parallel to the atom's spin.", "The dipolar part is summed over the spin density of the run without spin–orbit coupling. It leaves out each atom's field on itself, taking an atom to be all the points that lie nearest to it.", "In its projected form, r²SCAN sees the spin density only along the direction that is being tested, so a tilt of the spins away from that direction has no exchange field.", "The finest k-mesh has 13,824 points. The directions' energies are summed on it by tetrahedra, which have no smearing but converge more slowly with the k-mesh. The density, the spin and orbital moments and the elements' shares have a Gaussian smearing of 0.1 eV. The PAW data and the cutoff, of 627 eV, are the defaults of the DFT code.", "The remaining notes are on the crystal's structure and ground state.", "The magnetic order is undecided, since the lowest states are too close to rank with confidence."]}, "run_times": {"this_property": ["r²SCAN single point (6 atoms, 8×8×8 k-mesh, spin-polarised): 55 s on 4 vCPUs (Intel Xeon).", "NumPy and SciPy, dipolar sum over the spin density: 4 s on 4 vCPUs (Intel Xeon).", "r²SCAN single point with force-theorem magnetic anisotropy, continued from the converged state, 2 runs (6 atoms, 8×8×8 k-mesh, spin-polarised): 8.4 min (16×16×16 k-mesh for the non-self-consistent bands) and 20 min (24×24×24 k-mesh for the non-self-consistent bands) on 4 vCPUs (Intel Xeon).", "Together these used 1.9 vCPU-hours."]}}